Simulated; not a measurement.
{"formula": "Rb2AgInBr6", "space_group": "P2_1/c", "property": "orbital make-up of the electronic states", "method": {"name": "r²SCAN+rVV10, with Löwdin's projections of the states", "program": "our DFT code", "known_error": "In our tests on 61 crystals, our DFT code and VASP agreed within 0.05 eV on a centre and 1 point on a share nine times in ten, but another choice of orbitals often changes a share by 10 to 60% of itself, and typically moves a centre by 0.1 eV, or by 0.3 for an early metal's d and 0.7 for a metal's p."}, "notes": ["Our DFT code projects the states on free atoms' orbitals, made orthogonal by Löwdin's method, and our own script averages over energy, so counts and shares are approximate.", "A shell's centre is the mean energy of the middle 80% of its filled states, over all its element's atoms, and its marks are the means around their 10% and 90% points. Its count includes its share of the bonds, so a formally empty shell has one too.", "Energies are from the valence-band top, and states are counted down to −12 eV, or −17 for Rb 4p, In 5s, In 5p and Br 4p. A shell may have gaps between its marks, so its centre is a mean and needn't be a level. Weight in a distant band can pull a mark far out, and the centre too.", "The shares of the highest filled and the lowest empty state are means over any states that are degenerate with them. Those within 0.3 eV can differ, since a flatter band nearby can outweigh that state.", "The rest of the states lies in shells that aren't named, such as most elements' outer s, or in no orbital, as between the atoms. Most metals' empty p shells aren't projected on, so their neighbours' counts and shares take in part of that weight.", "These states are calculated without spin–orbit coupling, which would split Br 4p, In 5p and Rb 4p.", "The remaining notes are on the crystal's structure and ground state.", "r²SCAN+rVV10 puts Cu's and Ag's filled d levels too high, so such a compound's gap is typically 1 to 2 eV too narrow, and can close."], "caution": "The crystal's structure or ground state is in some doubt; see the notes after the results.", "values": {"filled_shells": {"Rb 4p": {"electrons_per_atom": 6.0, "centre_eV": -9.63, "lower_mark_eV": -9.7, "upper_mark_eV": -9.6}, "Ag 4d": {"electrons_per_atom": 9.9, "centre_eV": -2.24, "lower_mark_eV": -3.4, "upper_mark_eV": -0.6}, "In 5s": {"electrons_per_atom": 0.9, "centre_eV": -6.12, "lower_mark_eV": -13.4, "upper_mark_eV": -3.2}, "In 5p": {"electrons_per_atom": 1.5, "centre_eV": null, "lower_mark_eV": null, "upper_mark_eV": -1.7}, "Br 4p": {"electrons_per_atom": 5.5, "centre_eV": -1.86, "lower_mark_eV": -3.8, "upper_mark_eV": -0.8}}, "shares_within_0.3_eV_of_the_valence_band_top_percent": {"Br 4p": 63, "Ag 4d": 34, "In 5p": 1, "the rest": 2}, "shares_within_0.3_eV_of_the_conduction_band_bottom_percent": {"In 5s": 37, "Br 4p": 28, "the rest": 34}, "shares_of_the_highest_filled_state_percent": {"Br 4p": 64, "Ag 4d": 34, "the rest": 2}, "shares_of_the_lowest_empty_state_percent": {"In 5s": 36, "Br 4p": 26, "the rest": 38}}, "structure": {"cell": {"a": 7.506, "b": 7.692, "c": 13.2, "beta": 124.23}, "sites": [["Rb", "4e", 0.2305, 0.0598, 0.7498], ["Ag", "2a", 0, 0, 0], ["In", "2d", 0.5, 0, 0.5], ["Br", "4e", 0.1756, 0.1972, 0.468], ["Br", "4e", 0.2768, 0.7079, 0.4734], ["Br", "4e", 0.3174, -0.004, 0.2569]], "relaxed_in": "r²SCAN+rVV10", "starting_structure": "a calculated one from the Alexandria database"}, "ground_state": {"method": "r²SCAN+rVV10", "program": "our DFT code", "energy_above_hull_meV_per_atom": 0, "magnetic_order": "none"}, "notes_on_the_results": {"notes": ["Part of In 5p lies far down, among the s bands, which pull its lower mark down to −14.2 eV, and can pull its centre too, which comes out at −6.88 eV, so neither is given as a value.", "The highest energy at which Rb 4p holds most of the states is −9.55 eV, and the next band begins 3.65 eV above that.", "The remaining notes are on the crystal's structure and ground state.", "Learned potentials relaxed some other structures of this formula and put them higher, and DFT didn't calculate them, so one may still be lower."]}, "run_times": {"this_property": ["Our DFT code, r²SCAN+rVV10 single point with density of states (20 atoms, 48 k-points, 320-point k-mesh for the density of states): 69 s on 16 vCPUs (Intel Xeon)."]}}